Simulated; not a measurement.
{"property": "adsorption energy", "adsorbate": "AlMe2Cl", "adsorbate_name": "chlorodimethylaluminium", "adsorbate_formula": "C2H6AlCl", "surface": "bare C54-TiSi₂(001)", "series": ["Adsorption of the methylaluminium chlorides on bare C54-TiSi₂(001), changing the number of Cl", "Adsorption of compounds of Al on bare C54-TiSi₂(001), changing the ligands", "Adsorption of AlMe2Cl on bare silicides and aluminides, changing the compound"], "definition": "The energy of the slab with one adsorbate, less those of the relaxed clean slab and the free adsorbate, so that a negative one means binding. It has no zero-point, thermal or spin–orbit term.", "method": "Plane-wave PAW DFT, with a dipole correction and Gaussian smearing of 0.2 eV, extrapolated to none. r²SCAN+rVV10 relaxed the slabs at a cutoff of 570 eV with a shifted 2×2 mesh, and their energies are single points with a Γ-centred 3×3 mesh. rev-vdW-DF2, vdW-DF2 and optB88-vdW each relaxed the lowest structure and its references again, with no search of its own (so a looser form may be lower in it) and with the slab scaled to its own lattice, at 510 eV (570 for vdW-DF2 and optB88-vdW). The free adsorbate is in a box, at Γ with 0.01 eV of smearing, relaxed from a conformer that the learned potential OrbMol chose. The DFT code's cutoffs are the middle of a smooth edge, and its single points have its search for lower electronic states. The slab's runs have no spin.", "slab": "The slab was cut from the bulk crystal, with 4 atomic layers. The lowest 2 are held at the bulk's places. Its cell has 32 Ti and 64 Si, and one adsorbate on one side, which is 0.64 per nm².", "search": "The learned potential PET-MAD with D3 and another learned potential proposed poses from 240 starts and 48 further moves. DFT took a few steps in 11 trials, and went on to relax 6. The search was for the whole molecule, and didn't look for its reactions, whose products may lie much lower. Starts were put in contact, so a barrier may lie between the gas and a structure here.", "known_errors": "This sort of face wasn't checked against measurements. On others r²SCAN+rVV10 mostly bound small adsorbates too strongly, with mean errors of 23% for atoms, radicals and CO on bare metals, 31% for other molecules there and 41% on bare conducting compounds. Against the RPA on its own structures, on Cu, Ru, Mo and TiN, r²SCAN+rVV10 bound molecules more strongly by 0.42 eV on average (44%, in 38 cases), and atoms and radicals by 0.45 eV (12%, in 17). rev-vdW-DF2 did so by 21% and 13%. In 70 random cases, two searches that were at least as thorough as this one differed by over 0.05 eV in five (by up to 1.2 eV, or about 50%), and in a sixth only one of them found a minimum with the molecule whole. So a lower structure is missed in a few per cent or more. In 25 cases, 1.3 to 2 times the area moved the energy by 0.02 eV on average (1%), and 0.19 at most. On ten metallic faces two more held layers moved CO's and O's energies by 0.06 eV on average (2%), and by 0.13 at most.", "notes": ["This four-layer slab takes a slight (2×1) distortion, which is calculated and not a measured one.", "The energies count from a single molecule, but its vapour can be largely dimers or larger clusters, from which it would bind less strongly.", "The energies here count from a higher, metastable form."], "adsorption_energy_eV": {"r²SCAN+rVV10": -2.2, "rev-vdW-DF2": -2.06, "vdW-DF2": null, "optB88-vdW": null}, "why_null": {"vdW-DF2": "The slab doesn't keep its form in that functional, where atoms of the clean one moved by up to 1.0 Å.", "optB88-vdW": "The slab doesn't keep its form in that functional, where atoms of the clean one moved by up to 1.1 Å."}, "agreement": "The 2 functionals agree on the sign. They span 0.14 eV, or 6% of r²SCAN+rVV10's value.", "the_same_from_half_of_[AlMe2Cl]2_eV": {"r²SCAN+rVV10": -1.48, "rev-vdW-DF2": -1.42, "vdW-DF2": null, "optB88-vdW": null}, "lower_product_from_another_start": {"about": "So in r²SCAN+rVV10 the whole adsorbate is at best metastable. The barrier to this wasn't calculated and may be high, and other products may lie lower.", "binding": "Its Cl is bonded to 1 Ti of the surface; 2 of its C are each bonded to 1 Ti of the surface; its Al is bonded to 2 Si and 2 Ti of the surface; 2 of its H are each bonded to 1 Ti of the surface. It has gone into one of the slab's bonds. Within the slab 2 Si–Si and 2 Si–Ti bonds opened and 1 Si–Ti and 1 Si–Si bonds formed.", "energy_from_the_same_zero_eV": {"r²SCAN+rVV10": -2.4, "rev-vdW-DF2": -2.18, "vdW-DF2": null, "optB88-vdW": null}, "why_null": {"vdW-DF2": "The slab doesn't keep its form in that functional, where atoms of the clean one moved by up to 1.0 Å.", "optB88-vdW": "The slab doesn't keep its form in that functional, where atoms of the clean one moved by up to 1.1 Å."}}, "log10_of_the_desorption_rate_per_s": {"about": "Only an estimate, which takes the binding energy for the barrier. Its prefactor of 1e16 per second is assumed, and could be off by two or three powers of ten. Each 0.1 eV of error in the energy is about another, and r²SCAN+rVV10 mostly binds too strongly, so the true rate is probably higher, and may lie outside the range. A reaction may come first.", "150 °C": {"r²SCAN+rVV10": -10, "range_over_the_functionals": [-10, -9]}, "300 °C": {"r²SCAN+rVV10": -3, "range_over_the_functionals": [-3, -2]}}, "in_r²SCAN+rVV10": {"geometry": {"about": "A bond here is a distance within 0.4 Å of the sum of two covalent radii, or 0.3 Å with H.", "binding": "Its Cl is bonded to 1 Ti of the surface; 1 of its C is bonded to 1 Ti of the surface; its Al is bonded to 1 Si and 1 Ti of the surface; 1 of its H is bonded to 1 Ti of the surface.", "bonds_to_the_surface": {"adsorbate Cl (which had bonds to 1 Al) to surface Ti": {"ang": [2.53], "bond_index_ICOBI": [0.37]}, "adsorbate C (which had bonds to 1 Al and 3 H) to surface Ti": {"ang": [2.48], "bond_index_ICOBI": [0.22]}, "adsorbate Al (which had bonds to 2 C and 1 Cl) to surface Si": {"ang": [2.45], "bond_index_ICOBI": [0.64]}, "adsorbate Al (which had bonds to 2 C and 1 Cl) to surface Ti": {"ang": [2.94], "bond_index_ICOBI": [0.13]}, "adsorbate H (which had bonds to 1 C) to surface Ti": {"ang": [2.15], "bond_index_ICOBI": [0.05]}}, "height_of_its_lowest_Al_over_the_outermost_Si_and_Ti_ang": 2.28, "its_most_changed_bonds_free_and_adsorbed_ang": {"Al–Cl": [[2.112, 2.336]], "Al–C": [[1.937, 2.032], [1.937, 1.955]], "C–H": [[1.094, 1.107], [1.091, 1.098], [1.091, 1.094], [1.093, 1.094]]}, "angles_free_and_adsorbed_deg": {"at its bonded Al": [[116.4, 116.5, 127.1], [103.2, 109.2, 113.7]]}, "largest_move_in_the_slab_but_for_H_ang": {"Ti": 0.22}, "shortest_distance_to_its_periodic_images_ang": 7.74}, "parts_of_the_energy_eV": {"straining_the_slab": 0.31, "straining_the_adsorbate": 1.19, "joining_the_two_in_those_shapes": -3.7}, "rVV10's_term_within_the_whole_eV": -0.41, "bader_charges_e": {"net_on_the_adsorbate's_atoms": -0.05, "at_its_closest_bonds_before_and_after": {"adsorbate Cl (which had bonds to 1 Al)": [-0.85, -0.81], "adsorbate C (which had bonds to 1 Al and 3 H)": [-0.77, -0.79], "surface Si": [-0.58, -1.07], "adsorbate Al (which had bonds to 2 C and 1 Cl)": [2.36, 2.3]}}, "dipole_of_the_free_adsorbate_debye": 2.09, "work_function_clean_and_covered_eV": [3.84, 3.92], "d_band_centre_of_the_clean_site_from_the_fermi_level_eV": {"Ti": 0.97}, "other_relaxed_structures": [{"binding": "Its Cl is bonded to 1 Ti of the surface; its Al is bonded to 1 Si and 1 Ti of the surface; 1 of its C is bonded to 1 Ti of the surface; 1 of its H is bonded to 1 Ti of the surface.", "closest_bonds": ["adsorbate Cl (which had bonds to 1 Al) to surface Ti, 2.52 Å", "adsorbate Al (which had bonds to 2 C and 1 Cl) to surface Si, 2.46 Å"], "energy_from_the_same_zero_eV": -2.16}, {"binding": "Its Cl is bonded to 1 Ti of the surface; its Al is bonded to 1 Si of the surface; 1 of its C is bonded to 1 Ti of the surface; 1 of its H is bonded to 1 Ti of the surface.", "closest_bonds": ["adsorbate Cl (which had bonds to 1 Al) to surface Ti, 2.53 Å", "adsorbate Al (which had bonds to 2 C and 1 Cl) to surface Si, 2.43 Å"], "energy_from_the_same_zero_eV": -2.11}], "structure": {"about": "In Å, from the slab's nearest atom, with z along the outward normal.", "cell_ang": [[12.547, 0.0, 0.0], [-1.763, 12.492, 0.0], [0.0, 0.0, 27.0]], "adsorbate": ["Al 1.93 -0.57 2.15", "C -0.07 -0.35 2.46", "H -1.00 -0.36 1.87", "H -0.12 0.56 3.07", "H -0.22 -1.21 3.11", "C 2.91 0.39 3.54", "H 2.64 0.05 4.55", "H 2.70 1.46 3.50", "H 3.99 0.26 3.43", "Cl 2.68 -2.77 2.40"], "nearest_atoms_of_the_slab": ["Ti 0.00 0.00 0.00", "Si 2.75 -0.35 -0.15", "Ti 3.41 -3.08 0.00", "Si -2.79 0.71 -0.18", "Si -1.95 -2.43 -0.16", "Si 0.56 -2.50 -0.23", "Si 1.73 2.06 -0.15", "Si -0.98 2.74 -0.04", "Si 1.75 -5.45 -0.18", "Ti 4.59 1.54 -0.19"]}}, "as_the_other_functionals_relaxed_it": {"rev-vdW-DF2": {"lattice_longer_by_percent": 0.6, "binding": "Its Cl is bonded to 1 Ti of the surface; its Al is bonded to 1 Si and 1 Ti of the surface; 1 of its C is bonded to 1 Ti of the surface; 1 of its H is bonded to 1 Ti of the surface.", "bond_from_its_Cl_to_Ti_ang": 2.52}}, "orbital_levels_from_the_vacuum_eV": {"about": "An empty level within 1.2 eV of the vacuum is left out.", "r²SCAN+rVV10": {"free_adsorbate": {"highest_filled": -6.88}}}, "runs_below": "They are those on the slab with its adsorbate, and any that ran out of memory. The references' had like inputs, and are left out with their warnings. The first steps were stopped after six on purpose, which the DFT code can call a failure.", "run_times": ["relaxations with a learned potential, and not DFT (106 atoms): 32 s on one shared H100.", "search for poses with the learned potential PET-MAD-S 1.6.0 and D3 (106 atoms): 794 s on 16 vCPUs (Intel Xeon).", "r²SCAN+rVV10 first steps from several poses in the DFT code, 4 runs (106 atoms): 194 to 1,378 s each on 8 vCPUs (AMD EPYC).", "r²SCAN+rVV10 relaxation, 6 runs (106 atoms): 146 to 498 s each on 8 vCPUs (AMD EPYC).", "r²SCAN+rVV10 single point, 4 runs (106 atoms): 171 to 385 s each on 16 vCPUs (AMD EPYC).", "rev-vdW-DF2 relaxation, 2 runs (106 atoms): 239 to 251 s each on 8 vCPUs (AMD EPYC).", "rev-vdW-DF2 single point, 2 runs (106 atoms): 53 to 65 s each on 16 vCPUs (AMD EPYC).", "vdW-DF2 relaxation, 2 runs (106 atoms): 380 to 796 s each on 8 vCPUs (AMD EPYC).", "vdW-DF2 single point, 2 runs (106 atoms): 64 to 70 s each on 16 vCPUs (AMD EPYC).", "optB88-vdW relaxation, 2 runs (106 atoms): 307 to 393 s each on 8 vCPUs (AMD EPYC).", "optB88-vdW single point, 2 runs (106 atoms): 64 to 91 s each on 16 vCPUs (AMD EPYC).", "run in the DFT code that needed more memory: 62 s on 8 vCPUs (AMD EPYC)."]}